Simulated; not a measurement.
{"material": "amorphous SiO₂/largely crystalline HfO₂ with an oxide layer of 75% Ti and 25% Bi", "family": "dipole layers between amorphous silica and largely crystalline hafnia", "design": {"dopant": "Ti", "codopant": "Bi", "share": 25}, "added_cations_1e14_per_cm2": {"Bi": 1.81, "Ti": 5.44}, "method": "Learned potentials made this structure. NEP89 quenched the two films, and PET-MAD relaxed them, and then, with every mass set to 25 u, melted the middle of the stack at 5000 K, held it at 3200 K for 4.5 ps, cooled it to 1400 K in 9 ps and then to 100 K, and relaxed it. r²SCAN at 500 eV (PAW, Γ point, dipole correction) then relaxed it for up to 12 steps, towards 0.12 eV/Å. Atoms tagged 0 stayed where the potentials put them, and those tagged 2 moved as one body. The undoped stacks' and crystalline oxides' values were calculated beforehand in the DFT code, with the same PAW files. A threshold shift is the vacuum step of a blank, which is the same stack with a layer of HfO₂, less this stack's.", "check_against_measurements": "This method missed its check: for six elements, differences between mean shifts were 0.32 V off, where 0.25 was allowed and predicting no change gives 0.44. That supports a large change's direction, and not its size. The other quantities are unchecked. No measured shift was compared for Bi. Measured with Ti alone, in other stacks: about +0.25 V for 1 nm of its oxide (Maeng et al., Applied Physics Letters 96, 082905, 2010).", "limits": "There is no silicon channel, gate metal or fixed charge, and the layer was put at the interface by hand. The potentials have no explicit long-range electrostatics. PET-MAD's energies favour large dipoles more than r²SCAN's do, so it probably exaggerates differences between layers. The slab's free faces can set its gap. The melt's height is fixed by an assumed volume for each oxide, which the added thickness mostly repeats.", "note": "This is one small glass. Its step scatters from glass to glass by 0.6 to 1.2 V, depending on the layer, so only the mean of many is a prediction. A state's shares are as the DFT code divides it among the atoms, and another division would give other shares.", "zero_of_the_shifts": "The blank only adds HfO₂ to HfO₂, which should shift nothing, yet its vacuum step lies 0.26 ± 0.05 V from that of the stack with no layer, for an unknown cause. So the zero of these shifts is unsure by about that much, and those from the blank were mostly more negative than the measured ones.", "threshold_shift_of_all_cells_V": {"mean": -0.28, "standard_error": 0.057, "cells": 126, "mean_from_the_stack_with_no_layer": -0.018}, "r2SCAN": {"vacuum_step_hafnia_less_silica_eV": -1.152, "slab_gap_eV": 3.39, "highest_filled_state_shares": {"O": 0.95, "Si": 0.0, "Hf": 0.04, "Ti": 0.0, "Bi": 0.0}, "lowest_empty_state_shares": {"O": 0.2, "Si": 0.0, "Hf": 0.02, "Ti": 0.77, "Bi": 0.01}, "threshold_shift_V": -0.392, "largest_force_left_eV_per_angstrom": 0.109, "dopants": {"Bi": {"effective_coordination_number": 3.97, "oxygen_bond_angstrom": 2.247, "share_of_its_oxygens_on_Si": 0.38, "share_of_its_oxygens_on_Hf": 0.38}, "Ti": {"effective_coordination_number": 4.36, "oxygen_bond_angstrom": 1.873, "share_of_its_oxygens_on_Si": 0.36, "share_of_its_oxygens_on_Hf": 0.45}}, "Si_O_Si_bridges": 43, "oxygens_on_one_Si": 10, "O_O_bonds": 0}, "structure_from_the_learned_potentials": {"cell_angstrom": [10.5, 10.5, 29.0], "elements": "O Si Si Si O O O Si O O O O O O O Si O O Si Si O O Si O O Si O O Si O Si O Si O Si O O O Si O O O O O Si Si O O O Si O O O O Si O O Si O O O O O Si O Si O Si Si Si O O O O O Hf O Hf O O Hf Hf Hf Hf Hf O O O Hf O O O O Hf O Hf O O O O O O O O O O O O O Hf O Hf Hf O Hf Hf O O O O Hf Hf O O O Hf O O Hf O Hf Hf Hf O O O Hf O O O O Hf O O Ti Ti O O Ti Ti O Ti O O O Bi Ti O O O O O O O O O Bi", "tags": "11101010011010101100010010001110100001111110111101101010100001010011101011112111111121212122222122121222122212212221111121112221112222112212212111111111111111111111111", "positions_angstrom": [[10.23, 0.25, 14.362], [7.796, 9.356, 10.186], [8.873, 6.609, 14.683], [6.634, 8.382, 7.501], [5.004, 1.588, 13.609], [3.826, 2.789, 8.816], [7.592, 0.375, 10.649], [9.465, 2.589, 8.268], [0.504, 2.255, 7.805], [7.707, 6.705, 13.568], [1.456, 7.828, 9.915], [0.215, 10.23, 7.762], [5.566, 6.928, 12.348], [9.564, 5.928, 6.081], [3.505, 0.975, 11.493], [0.152, 10.073, 6.127], [2.328, 3.245, 10.857], [7.034, 2.938, 10.759], [8.408, 1.641, 5.832], [4.251, 2.934, 7.276], [5.741, 6.997, 7.503], [4.964, 9.588, 12.532], [5.97, 5.375, 7.424], [7.142, 5.053, 6.36], [7.3, 5.511, 11.196], [5.689, 0.572, 6.094], [8.088, 7.968, 6.957], [10.138, 7.206, 8.392], [2.062, 1.691, 11.248], [6.688, 5.454, 18.184], [6.42, 4.374, 10.423], [8.391, 1.663, 7.467], [3.492, 3.951, 10.004], [6.766, 9.087, 8.943], [2.854, 0.858, 6.139], [1.548, 0.157, 5.467], [4.211, 0.313, 5.424], [1.33, 0.928, 10.0], [10.335, 7.829, 9.87], [8.645, 5.548, 15.87], [4.851, 4.261, 10.856], [7.475, 8.27, 11.349], [2.924, 5.492, 9.72], [4.683, 4.481, 6.977], [0.446, 6.939, 12.66], [4.428, 8.064, 12.467], [1.484, 10.093, 16.023], [9.317, 2.264, 9.86], [3.076, 2.492, 6.214], [5.516, 2.066, 15.102], [9.968, 7.107, 11.323], [6.43, 4.784, 8.859], [9.381, 9.142, 9.87], [9.149, 4.119, 7.872], [7.144, 6.87, 12.056], [2.651, 0.53, 7.75], [3.785, 7.639, 13.897], [9.586, 7.378, 6.858], [9.504, 0.503, 5.433], [8.792, 3.213, 5.433], [6.974, 1.133, 5.243], [2.972, 10.495, 13.941], [6.045, 9.573, 6.588], [4.133, 0.449, 12.882], [5.433, 1.809, 7.13], [8.686, 4.574, 6.378], [1.323, 1.7, 12.686], [8.203, 1.843, 11.004], [2.46, 6.774, 10.64], [1.196, 0.878, 8.384], [8.67, 1.804, 12.55], [10.424, 8.464, 5.961], [8.514, 2.496, 20.071], [3.152, 7.615, 18.163], [5.019, 10.295, 19.848], [8.395, 6.548, 18.543], [10.189, 1.175, 21.942], [3.098, 3.777, 19.592], [6.739, 10.465, 17.974], [10.032, 5.47, 18.087], [5.021, 1.227, 18.324], [10.199, 3.938, 19.637], [10.356, 9.436, 19.66], [6.754, 9.16, 19.627], [6.689, 4.954, 23.33], [1.341, 2.649, 20.067], [4.94, 8.906, 23.695], [4.905, 2.498, 20.057], [4.94, 7.538, 22.224], [8.425, 5.035, 19.96], [3.184, 3.703, 21.744], [6.688, 6.422, 21.936], [10.192, 3.703, 21.747], [10.188, 4.952, 23.333], [3.186, 1.174, 21.939], [8.421, 1.297, 18.307], [4.936, 3.657, 23.695], [1.441, 8.902, 23.696], [6.686, 2.531, 18.176], [10.188, 6.422, 21.94], [1.133, 7.465, 16.206], [1.441, 3.656, 23.707], [1.438, 0.845, 23.757], [8.438, 0.849, 23.756], [1.965, 2.107, 15.81], [8.435, 6.1, 23.754], [6.696, 3.701, 21.747], [4.94, 0.847, 23.749], [5.083, 7.731, 19.914], [4.939, 2.288, 22.223], [6.696, 8.951, 21.741], [1.775, 0.834, 17.654], [1.438, 7.537, 22.222], [1.437, 6.099, 23.754], [8.439, 7.539, 22.222], [1.241, 6.741, 18.221], [1.128, 4.522, 16.499], [10.086, 8.014, 18.274], [1.698, 10.348, 19.579], [1.51, 5.133, 19.541], [10.189, 10.199, 23.327], [3.307, 9.088, 19.601], [1.428, 7.852, 20.045], [4.793, 3.473, 15.558], [3.19, 6.423, 21.94], [6.691, 10.203, 23.326], [10.191, 8.952, 21.74], [8.28, 7.735, 20.15], [6.654, 3.934, 19.647], [4.824, 4.984, 19.848], [1.438, 2.29, 22.231], [8.441, 2.292, 22.229], [3.188, 10.199, 23.326], [8.444, 3.657, 23.706], [8.478, 10.314, 19.784], [9.62, 3.001, 17.812], [3.188, 4.952, 23.331], [6.692, 1.174, 21.936], [7.142, 8.064, 17.828], [4.94, 6.099, 23.757], [8.442, 8.906, 23.697], [4.835, 6.324, 18.306], [3.188, 8.951, 21.739], [8.412, 0.44, 16.174], [2.865, 3.856, 16.193], [1.398, 0.992, 14.4], [6.165, 9.193, 15.306], [5.035, 1.049, 16.241], [8.763, 1.598, 14.422], [0.401, 8.743, 15.248], [3.499, 10.253, 17.863], [9.914, 4.176, 16.393], [4.936, 6.788, 16.273], [3.442, 4.89, 17.72], [8.994, 8.137, 15.376], [4.923, 5.559, 14.553], [7.491, 9.366, 16.393], [9.789, 2.925, 15.02], [7.1, 2.29, 14.868], [2.945, 5.018, 14.853], [3.616, 7.799, 11.107], [1.756, 6.221, 12.016], [3.175, 2.353, 18.071], [10.16, 6.094, 13.81], [0.779, 8.315, 13.477], [10.322, 0.464, 18.17], [4.037, 8.839, 15.741]]}, "structure_after_r2SCAN": {"cell_angstrom": [10.5, 10.5, 29.0], "elements": "O Si Si Si O O O Si O O O O O O O Si O O Si Si O O Si O O Si O O Si O Si O Si O Si O O O Si O O O O O Si Si O O O Si O O O O Si O O Si O O O O O Si O Si O Si Si Si O O O O O Hf O Hf O O Hf Hf Hf Hf Hf O O O Hf O O O O Hf O Hf O O O O O O O O O O O O O Hf O Hf Hf O Hf Hf O O O O Hf Hf O O O Hf O O Hf O Hf Hf Hf O O O Hf O O O O Hf O O Ti Ti O O Ti Ti O Ti O O O Bi Ti O O O O O O O O O Bi", "tags": "11101010011010101100010010001110100001111110111101101010100001010011101011112111111121212122222122121222122212212221111121112221112222112212212111111111111111111111111", "positions_angstrom": [[10.234, 0.073, 14.181], [7.807, 9.327, 10.175], [8.911, 6.412, 14.537], [6.634, 8.382, 7.501], [5.083, 1.454, 13.393], [3.826, 2.789, 8.816], [7.547, 0.338, 10.612], [9.465, 2.589, 8.268], [0.504, 2.255, 7.805], [7.702, 6.509, 13.483], [1.458, 7.861, 9.886], [0.215, 10.23, 7.762], [5.617, 6.849, 12.202], [9.564, 5.928, 6.081], [3.52, 0.914, 11.355], [0.152, 10.073, 6.127], [2.347, 3.228, 10.854], [6.959, 2.873, 10.724], [8.408, 1.641, 5.832], [4.251, 2.934, 7.276], [5.741, 6.997, 7.503], [4.968, 9.466, 12.32], [5.97, 5.375, 7.424], [7.142, 5.053, 6.36], [7.368, 5.42, 11.136], [5.689, 0.572, 6.094], [8.088, 7.968, 6.957], [10.138, 7.206, 8.392], [2.089, 1.663, 11.193], [6.7, 5.069, 17.815], [6.407, 4.335, 10.4], [8.391, 1.663, 7.467], [3.478, 3.946, 9.974], [6.766, 9.087, 8.943], [2.854, 0.858, 6.139], [1.548, 0.157, 5.467], [4.211, 0.313, 5.424], [1.298, 0.913, 9.987], [10.337, 7.834, 9.85], [8.713, 5.375, 15.756], [4.829, 4.292, 10.838], [7.539, 8.208, 11.323], [2.879, 5.433, 9.564], [4.683, 4.481, 6.977], [0.47, 6.812, 12.527], [4.443, 7.943, 12.251], [1.495, 9.887, 15.845], [9.289, 2.262, 9.844], [3.076, 2.492, 6.214], [5.578, 1.882, 14.905], [9.962, 7.009, 11.228], [6.43, 4.784, 8.859], [9.4, 9.155, 9.872], [9.149, 4.119, 7.872], [7.196, 6.787, 11.975], [2.651, 0.53, 7.75], [3.697, 7.454, 13.602], [9.586, 7.378, 6.858], [9.504, 0.503, 5.433], [8.792, 3.213, 5.433], [6.974, 1.133, 5.243], [3.015, 10.351, 13.771], [6.045, 9.573, 6.588], [4.165, 0.326, 12.711], [5.433, 1.809, 7.13], [8.686, 4.574, 6.378], [1.346, 1.621, 12.616], [8.156, 1.802, 10.933], [2.456, 6.724, 10.485], [1.196, 0.878, 8.384], [8.69, 1.728, 12.441], [10.424, 8.464, 5.961], [8.562, 2.106, 19.731], [3.208, 7.307, 17.801], [5.044, 9.898, 19.536], [8.406, 6.154, 18.161], [10.219, 0.733, 21.584], [3.143, 3.447, 19.267], [6.746, 10.102, 17.673], [10.076, 5.089, 17.869], [5.052, 0.877, 18.026], [10.225, 3.548, 19.319], [10.334, 8.979, 19.307], [6.77, 8.765, 19.296], [6.719, 4.512, 22.972], [1.372, 2.181, 19.624], [4.971, 8.464, 23.337], [4.954, 2.117, 19.732], [4.971, 7.096, 21.866], [8.424, 4.647, 19.603], [3.215, 3.262, 21.386], [6.719, 5.98, 21.578], [10.223, 3.261, 21.389], [10.219, 4.511, 22.975], [3.217, 0.732, 21.581], [8.453, 0.92, 18.002], [4.966, 3.215, 23.337], [1.472, 8.461, 23.338], [6.735, 2.172, 17.852], [10.218, 5.98, 21.582], [1.25, 7.211, 15.891], [1.471, 3.214, 23.349], [1.468, 0.404, 23.399], [8.469, 0.407, 23.398], [1.906, 1.916, 15.646], [8.466, 5.659, 23.396], [6.726, 3.26, 21.389], [4.97, 0.405, 23.391], [5.105, 7.333, 19.58], [4.97, 1.846, 21.865], [6.727, 8.509, 21.383], [1.764, 0.601, 17.549], [1.469, 7.096, 21.864], [1.468, 5.657, 23.396], [8.47, 7.098, 21.864], [1.318, 6.314, 17.858], [1.184, 4.41, 16.264], [10.129, 7.6, 17.877], [1.671, 9.922, 19.316], [1.542, 4.725, 19.263], [10.219, 9.758, 22.969], [3.325, 8.722, 19.273], [1.456, 7.412, 19.68], [4.836, 3.277, 15.374], [3.221, 5.981, 21.582], [6.722, 9.761, 22.968], [10.221, 8.51, 21.382], [8.334, 7.344, 19.778], [6.676, 3.566, 19.302], [4.858, 4.623, 19.494], [1.468, 1.848, 21.873], [8.471, 1.85, 21.871], [3.218, 9.757, 22.968], [8.474, 3.215, 23.348], [8.478, 9.916, 19.463], [9.727, 2.622, 17.484], [3.218, 4.51, 22.973], [6.723, 0.732, 21.578], [7.114, 7.694, 17.478], [4.971, 5.658, 23.399], [8.473, 8.464, 23.339], [4.888, 5.984, 17.95], [3.218, 8.509, 21.381], [8.366, 0.168, 15.885], [2.877, 3.576, 15.899], [1.406, 0.787, 14.245], [6.121, 8.877, 15.014], [5.086, 0.792, 15.962], [8.792, 1.406, 14.256], [0.429, 8.546, 15.105], [3.474, 9.995, 17.608], [9.989, 3.923, 16.157], [4.901, 6.446, 15.899], [3.413, 4.639, 17.418], [9.027, 7.937, 15.191], [4.877, 5.238, 14.176], [7.449, 9.065, 16.092], [9.859, 2.753, 14.76], [7.154, 2.157, 14.72], [2.912, 4.615, 14.455], [3.707, 7.662, 10.852], [1.785, 6.136, 11.859], [3.266, 2.083, 17.75], [10.194, 5.923, 13.652], [0.777, 8.202, 13.312], [10.309, 0.05, 17.879], [3.973, 8.512, 15.479]]}, "run_times": ["melt and quench of 2 cells with the learned potential PET-MAD, 64 runs (167 atoms): 2,158 to 6,281 s each on 4 vCPUs (AMD EPYC, Intel Xeon).", "r²SCAN relaxation, 128 runs (167 atoms): 103 to 1,185 s each on 16 vCPUs (AMD EPYC, Intel Xeon).", "HSE06 single point, 4 runs (167 atoms): 488 to 725 s each on 16 vCPUs (AMD EPYC, Intel Xeon)."]}